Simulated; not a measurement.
{"formula": "Mo3MnB3", "space_group": "Cmcm", "property": "magnetic moments under pressure", "method": {"name": "r²SCAN, from cells of slightly less and more volume with the shape and atoms relaxed, at 0 K", "program": "dft", "known_error": "In our tests of r²SCAN on three strongly magnetic metals, the net moment's fall with pressure was within 12% of the measured one in two of them, but three times too small in YFe₂, and in 29 crystals whose d ln m/d ln V was 1 or more, another meta-GGA found no magnetic order in half, and typically differed by a factor of two in the rest."}, "notes": ["The remaining notes are on the crystal's structure and ground state.", "A non-collinear magnetic order, of which none was calculated, may be lower.", "r²SCAN can give a metal moments that are too large, or that the real one lacks, and can choose the wrong order."], "caution": "The crystal's structure or ground state is in some doubt; see the notes after the results.", "values": {"log_moment_slope_with_log_volume": 3.01, "hydrostatic_bulk_modulus_GPa": 283}, "structure": {"cell": {"a": 3.152, "b": 8.504, "c": 10.929}, "sites": [["Mo", "4c", 0, 0.0058, 0.25], ["Mo", "8f", 0, 0.2942, 0.1088], ["Mn", "4a", 0, 0, 0], ["B", "4c", 0, 0.7129, 0.25], ["B", "8f", 0, 0.4059, 0.6077]], "relaxed_in": "r²SCAN", "starting_structure": "a guess, made by putting other elements into another crystal's structure, and relaxing or resizing it with learned potentials"}, "ground_state": {"method": "r²SCAN", "program": "dft", "energy_above_hull_meV_per_atom": 53, "magnetic_order": "ferromagnetic", "kind_of_order_is_decided_in_this_method": false}, "notes_on_the_results": {"notes": ["With 2% less and more volume (steps of 0.02 in ln V), and the shape and atoms relaxed, in the same magnetic order, the pressure changes by +5.93 and −5.40 GPa, which is a bulk modulus of 283 GPa. Each 1% of volume changes a by 0.35%, b by 0.31% and c by 0.34%.", "The integral of the spin density's size, which is 0.41 μB per atom, changes by −6.09% when squeezed and by +5.94% when stretched, so d ln m/d ln V is 3.01. The net moment changes by −0.100 and +0.097 μB per formula unit.", "The remaining notes are on the crystal's structure and ground state.", "The magnetic order is undecided, since the lowest states are too close to rank with confidence."]}, "run_times": {"this_property": ["r²SCAN relaxation in a fixed cell, 6 runs (14 atoms, 648 k-points, spin-polarised): from 22 s (2 steps) to 57 s (4 steps) on 16 vCPUs (AMD EPYC), summing to 4.1 min."]}}